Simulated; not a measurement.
{"material": "amorphous SiO₂/largely crystalline HfO₂ with an oxide layer of 75% W and 25% Mo", "family": "dipole layers between amorphous silica and largely crystalline hafnia", "design": {"dopant": "W", "codopant": "Mo", "share": 25}, "added_cations_1e14_per_cm2": {"Mo": 1.81, "W": 5.44}, "method": "Learned potentials made this structure. NEP89 quenched the two films, and PET-MAD relaxed them, and then, with every mass set to 25 u, melted the middle of the stack at 5000 K, held it at 3200 K for 4.5 ps, cooled it to 1400 K in 9 ps and then to 100 K, and relaxed it. r²SCAN at 500 eV (PAW, Γ point, dipole correction) then relaxed it for up to 12 steps, towards 0.12 eV/Å. Atoms tagged 0 stayed where the potentials put them, and those tagged 2 moved as one body. The undoped stacks' and crystalline oxides' values were calculated beforehand in the DFT code, with the same PAW files. A threshold shift is the vacuum step of a blank, which is the same stack with a layer of HfO₂, less this stack's.", "check_against_measurements": "This method missed its check: for six elements, differences between mean shifts were 0.32 V off, where 0.25 was allowed and predicting no change gives 0.44. That supports a large change's direction, and not its size. The other quantities are unchecked. No measured shift was compared for Mo. No measured shift was compared for W.", "limits": "There is no silicon channel, gate metal or fixed charge, and the layer was put at the interface by hand. The potentials have no explicit long-range electrostatics. PET-MAD's energies favour large dipoles more than r²SCAN's do, so it probably exaggerates differences between layers. The slab's free faces can set its gap. The melt's height is fixed by an assumed volume for each oxide, which the added thickness mostly repeats.", "note": "This is one small glass. Its step scatters from glass to glass by 0.6 to 1.2 V, depending on the layer, so only the mean of many is a prediction. A state's shares are as the DFT code divides it among the atoms, and another division would give other shares.", "zero_of_the_shifts": "The blank only adds HfO₂ to HfO₂, which should shift nothing, yet its vacuum step lies 0.26 ± 0.05 V from that of the stack with no layer, for an unknown cause. So the zero of these shifts is unsure by about that much, and those from the blank were mostly more negative than the measured ones. This layer's mean shift is negative from the blank and positive from the stack with no layer, so the calculation doesn't show which way it moves a threshold.", "threshold_shift_of_all_cells_V": {"mean": -0.197, "standard_error": 0.074, "cells": 125, "mean_from_the_stack_with_no_layer": 0.069}, "r2SCAN": {"vacuum_step_hafnia_less_silica_eV": -1.736, "slab_gap_eV": 2.955, "highest_filled_state_shares": {"O": 0.95, "Si": 0.0, "Hf": 0.04, "W": 0.01, "Mo": 0.0}, "lowest_empty_state_shares": {"O": 0.37, "Si": 0.0, "Hf": 0.06, "W": 0.57, "Mo": 0.0}, "threshold_shift_V": -0.089, "largest_force_left_eV_per_angstrom": 0.086, "dopants": {"Mo": {"effective_coordination_number": 3.81, "oxygen_bond_angstrom": 1.76, "share_of_its_oxygens_on_Si": 0.25, "share_of_its_oxygens_on_Hf": 0.5}, "W": {"effective_coordination_number": 4.67, "oxygen_bond_angstrom": 1.847, "share_of_its_oxygens_on_Si": 0.13, "share_of_its_oxygens_on_Hf": 0.77}}, "Si_O_Si_bridges": 45, "oxygens_on_one_Si": 6, "O_O_bonds": 0}, "structure_from_the_learned_potentials": {"cell_angstrom": [10.5, 10.5, 31.0], "elements": "O Si O O O O O O Si Si O O O Si O O O Si O O Si O O O Si Si O Si Si Si Si O O O O O O Si Si O Si O Si O O O O O Si Si O O O Si O O O Si O O Si O Si O O Si Si O O O O O Hf O O O Hf O O O O O O O O O Hf O Hf O O O O O O O Hf O O O O O Hf O Hf O O O Hf O Hf Hf Hf O O O Hf O Hf Hf O O O Hf Hf O Hf O Hf O O Hf O O O Hf O Hf Hf Hf O Hf O O O O W O O O O W Mo O O O O O O O O W O O W O W O O O Mo W O O O O", "tags": "11000011000111110101000110110001100010001001010111000100100101010110100021211122221122221212212211122111121222221212111121122122212211111212211111111111111111111111111111111111", "positions_angstrom": [[10.292, 4.196, 12.139], [0.803, 1.147, 9.44], [7.84, 9.416, 5.828], [8.157, 5.403, 7.617], [1.144, 0.239, 6.074], [3.814, 4.537, 5.815], [6.554, 8.975, 10.609], [6.345, 0.938, 10.004], [5.002, 1.686, 6.35], [2.759, 5.348, 6.777], [5.724, 2.92, 5.604], [4.329, 2.168, 12.696], [4.15, 9.768, 9.816], [2.933, 9.761, 10.935], [7.762, 5.408, 11.688], [5.906, 7.122, 12.322], [7.448, 3.324, 9.125], [9.391, 5.367, 11.413], [1.737, 1.59, 8.196], [1.738, 0.257, 10.424], [8.158, 5.497, 5.989], [0.932, 2.723, 5.876], [3.029, 6.828, 6.196], [9.434, 5.067, 9.832], [0.518, 8.073, 11.465], [9.995, 9.21, 8.88], [9.975, 8.655, 10.363], [0.992, 3.15, 11.698], [6.322, 9.556, 6.394], [4.019, 7.942, 6.812], [8.679, 4.283, 8.667], [5.566, 5.803, 10.052], [10.405, 6.598, 11.697], [1.177, 5.092, 6.676], [6.14, 9.698, 8.011], [0.122, 8.522, 5.831], [7.402, 6.115, 18.51], [4.744, 5.787, 8.674], [5.435, 4.437, 6.058], [9.903, 0.354, 8.929], [6.137, 5.702, 11.586], [5.652, 0.36, 5.733], [0.051, 3.935, 6.454], [5.116, 4.614, 12.249], [9.838, 3.474, 7.849], [4.886, 3.078, 10.197], [8.956, 8.503, 7.867], [0.275, 8.851, 12.869], [9.332, 9.061, 13.528], [6.078, 2.382, 9.297], [4.578, 7.365, 8.248], [5.369, 8.294, 5.98], [9.338, 4.465, 5.5], [6.626, 8.562, 12.178], [8.583, 6.984, 5.589], [2.973, 9.179, 6.721], [0.466, 2.465, 10.326], [1.333, 9.26, 6.678], [5.412, 1.902, 7.895], [2.55, 3.641, 11.579], [9.041, 8.372, 6.245], [3.595, 10.208, 12.317], [1.845, 1.586, 6.577], [7.77, 9.017, 18.329], [5.596, 4.886, 7.621], [4.203, 3.385, 11.663], [5.762, 9.958, 9.579], [3.397, 1.702, 6.167], [2.082, 8.318, 11.068], [3.217, 5.222, 8.36], [0.969, 8.95, 8.235], [6.674, 5.241, 5.36], [6.464, 7.727, 25.214], [0.668, 2.093, 12.947], [10.421, 5.988, 25.587], [1.331, 5.988, 21.716], [8.178, 9.514, 20.375], [9.246, 2.663, 21.909], [2.363, 9.485, 25.634], [5.168, 9.476, 25.584], [2.681, 4.229, 23.81], [10.462, 4.24, 23.624], [4.597, 7.208, 16.839], [2.729, 10.136, 17.631], [2.363, 5.979, 25.628], [7.937, 0.73, 23.823], [6.463, 0.728, 25.21], [7.609, 9.481, 25.64], [0.075, 4.284, 21.487], [10.468, 0.731, 23.627], [4.226, 9.381, 21.949], [10.413, 2.492, 25.578], [2.687, 0.73, 23.819], [7.382, 7.618, 16.387], [5.218, 7.721, 23.626], [7.94, 7.734, 23.83], [1.235, 9.175, 18.684], [4.04, 4.114, 20.088], [6.71, 9.436, 21.833], [5.21, 4.226, 23.618], [2.357, 2.484, 25.629], [4.307, 0.915, 19.893], [5.49, 0.557, 21.546], [9.398, 9.57, 22.042], [7.146, 2.305, 16.367], [10.47, 7.746, 23.634], [8.879, 2.576, 15.008], [7.934, 4.236, 23.817], [3.801, 5.978, 24.101], [7.604, 2.481, 25.629], [9.052, 5.984, 24.114], [1.213, 4.233, 25.207], [2.858, 5.867, 20.271], [5.216, 0.723, 23.623], [6.974, 0.604, 20.019], [5.166, 5.972, 25.579], [5.472, 7.737, 21.568], [1.597, 7.858, 17.147], [0.42, 7.789, 21.522], [5.968, 7.774, 18.221], [5.162, 2.479, 25.576], [1.232, 2.187, 21.754], [1.957, 7.776, 19.995], [1.219, 7.734, 25.217], [1.214, 0.733, 25.212], [4.066, 6.019, 21.967], [3.803, 9.48, 24.106], [7.609, 5.977, 25.638], [9.047, 2.485, 24.104], [6.607, 5.774, 21.718], [10.419, 9.492, 25.598], [3.798, 2.48, 24.1], [3.976, 2.398, 21.978], [7.838, 0.219, 16.166], [1.324, 9.606, 22.003], [8.01, 2.351, 20.138], [9.492, 0.752, 20.22], [6.459, 4.228, 25.206], [2.76, 2.466, 20.233], [9.056, 9.484, 24.118], [2.688, 7.732, 23.822], [5.38, 4.043, 21.549], [7.276, 7.622, 20.356], [6.533, 2.377, 21.682], [5.354, 1.62, 17.046], [3.903, 0.269, 14.988], [7.817, 5.68, 20.232], [8.488, 5.86, 14.369], [10.149, 9.745, 17.423], [9.267, 6.136, 21.704], [3.012, 2.145, 18.252], [8.09, 5.834, 16.034], [2.856, 6.619, 16.799], [4.728, 7.156, 19.719], [9.346, 8.606, 15.076], [8.175, 8.405, 12.641], [6.191, 1.528, 14.468], [1.468, 0.484, 19.936], [1.536, 4.109, 20.127], [10.048, 8.525, 19.83], [9.098, 0.188, 13.576], [4.148, 0.687, 18.035], [6.001, 9.651, 13.191], [7.984, 2.341, 18.121], [0.363, 0.565, 21.51], [2.73, 5.542, 18.187], [8.604, 9.258, 16.689], [7.042, 4.32, 16.217], [5.232, 9.632, 18.229], [9.212, 4.431, 19.933], [9.347, 1.972, 13.429], [4.866, 0.614, 13.623], [9.604, 5.688, 16.825], [6.791, 4.124, 19.988], [8.219, 2.431, 12.276], [2.516, 5.811, 15.36]]}, "structure_after_r2SCAN": {"cell_angstrom": [10.5, 10.5, 31.0], "elements": "O Si O O O O O O Si Si O O O Si O O O Si O O Si O O O Si Si O Si Si Si Si O O O O O O Si Si O Si O Si O O O O O Si Si O O O Si O O O Si O O Si O Si O O Si Si O O O O O Hf O O O Hf O O O O O O O O O Hf O Hf O O O O O O O Hf O O O O O Hf O Hf O O O Hf O Hf Hf Hf O O O Hf O Hf Hf O O O Hf Hf O Hf O Hf O O Hf O O O Hf O Hf Hf Hf O Hf O O O O W O O O O W Mo O O O O O O O O W O O W O W O O O Mo W O O O O", "tags": "11000011000111110101000110110001100010001001010111000100100101010110100021211122221122221212212211122111121222221212111121122122212211111212211111111111111111111111111111111111", "positions_angstrom": [[10.275, 4.166, 12.138], [0.796, 1.144, 9.433], [7.84, 9.416, 5.828], [8.157, 5.403, 7.617], [1.144, 0.239, 6.074], [3.814, 4.537, 5.815], [6.471, 8.93, 10.59], [6.344, 0.919, 10.001], [5.002, 1.686, 6.35], [2.759, 5.348, 6.777], [5.724, 2.92, 5.604], [4.28, 2.073, 12.65], [4.115, 9.784, 9.766], [2.898, 9.712, 10.874], [7.741, 5.338, 11.651], [5.897, 7.051, 12.333], [7.448, 3.324, 9.125], [9.373, 5.326, 11.406], [1.737, 1.59, 8.196], [1.712, 0.233, 10.416], [8.158, 5.497, 5.989], [0.932, 2.723, 5.876], [3.029, 6.828, 6.196], [9.445, 5.053, 9.826], [0.513, 8.022, 11.434], [9.995, 9.21, 8.88], [9.968, 8.637, 10.354], [0.974, 3.126, 11.714], [6.322, 9.556, 6.394], [4.019, 7.942, 6.812], [8.679, 4.283, 8.667], [5.537, 5.77, 10.063], [10.382, 6.56, 11.682], [1.177, 5.092, 6.676], [6.14, 9.698, 8.011], [0.122, 8.522, 5.831], [7.223, 5.828, 18.366], [4.744, 5.787, 8.674], [5.435, 4.437, 6.058], [9.903, 0.354, 8.929], [6.12, 5.635, 11.587], [5.652, 0.36, 5.733], [0.051, 3.935, 6.454], [5.106, 4.544, 12.259], [9.838, 3.474, 7.849], [4.878, 3.046, 10.195], [8.956, 8.503, 7.867], [0.276, 8.773, 12.854], [9.312, 8.957, 13.477], [6.081, 2.37, 9.296], [4.578, 7.365, 8.248], [5.369, 8.294, 5.98], [9.338, 4.465, 5.5], [6.583, 8.502, 12.148], [8.583, 6.984, 5.589], [2.973, 9.179, 6.721], [0.458, 2.448, 10.335], [1.333, 9.26, 6.678], [5.412, 1.902, 7.895], [2.535, 3.61, 11.588], [9.041, 8.372, 6.245], [3.545, 10.112, 12.282], [1.845, 1.586, 6.577], [7.58, 8.746, 18.197], [5.596, 4.886, 7.621], [4.182, 3.33, 11.657], [5.736, 9.953, 9.565], [3.397, 1.702, 6.167], [2.068, 8.265, 11.006], [3.217, 5.222, 8.36], [0.969, 8.95, 8.235], [6.674, 5.241, 5.36], [6.241, 7.418, 25.058], [0.664, 2.062, 12.962], [10.197, 5.68, 25.432], [1.125, 5.662, 21.571], [7.965, 9.211, 20.232], [9.017, 2.396, 21.763], [2.139, 9.176, 25.479], [4.944, 9.167, 25.428], [2.458, 3.92, 23.655], [10.238, 3.931, 23.468], [4.436, 6.874, 16.683], [2.535, 9.828, 17.46], [2.14, 5.67, 25.473], [7.713, 0.421, 23.667], [6.239, 0.419, 25.055], [7.385, 9.172, 25.485], [-0.128, 3.969, 21.33], [10.244, 0.422, 23.472], [4.006, 9.08, 21.781], [10.189, 2.183, 25.422], [2.463, 0.421, 23.664], [7.213, 7.371, 16.251], [4.994, 7.412, 23.47], [7.716, 7.425, 23.674], [1.072, 8.841, 18.507], [3.83, 3.791, 19.928], [6.494, 9.141, 21.693], [4.987, 3.917, 23.462], [2.133, 2.175, 25.474], [4.093, 0.617, 19.723], [5.272, 0.26, 21.385], [9.205, 9.243, 21.89], [7.015, 2.083, 16.281], [10.246, 7.437, 23.479], [8.818, 2.445, 15.018], [7.71, 3.927, 23.662], [3.578, 5.67, 23.945], [7.38, 2.172, 25.473], [8.828, 5.675, 23.958], [0.99, 3.924, 25.052], [2.644, 5.542, 20.111], [4.993, 0.414, 23.467], [6.771, 0.31, 19.888], [4.942, 5.663, 25.424], [5.248, 7.45, 21.417], [1.436, 7.52, 16.972], [0.205, 7.459, 21.365], [5.759, 7.495, 18.075], [4.938, 2.17, 25.421], [1.014, 1.853, 21.605], [1.744, 7.439, 19.834], [0.996, 7.425, 25.062], [0.99, 0.424, 25.056], [3.853, 5.703, 21.805], [3.579, 9.171, 23.95], [7.385, 5.668, 25.483], [8.823, 2.176, 23.948], [6.407, 5.478, 21.57], [10.195, 9.183, 25.443], [3.574, 2.171, 23.944], [3.756, 2.091, 21.82], [7.702, -0.019, 16.05], [1.131, 9.265, 21.877], [7.803, 2.054, 20.026], [9.29, 0.447, 20.107], [6.236, 3.92, 25.05], [2.551, 2.147, 20.075], [8.832, 9.176, 23.962], [2.464, 7.423, 23.667], [5.164, 3.747, 21.394], [7.048, 7.328, 20.215], [6.307, 2.082, 21.549], [5.24, 1.356, 16.987], [3.818, 0.174, 14.965], [7.603, 5.379, 20.084], [8.312, 5.59, 14.267], [9.977, 9.471, 17.303], [9.056, 5.852, 21.548], [2.809, 1.837, 18.082], [7.916, 5.581, 15.932], [2.698, 6.278, 16.637], [4.522, 6.84, 19.564], [9.215, 8.358, 14.969], [8.152, 8.381, 12.541], [6.112, 1.415, 14.409], [1.272, 0.124, 19.793], [1.325, 3.778, 19.973], [9.86, 8.232, 19.681], [9.138, 0.078, 13.609], [3.955, 0.402, 17.855], [5.934, 9.561, 13.179], [7.86, 2.063, 18.027], [0.182, 0.216, 21.351], [2.55, 5.204, 18.026], [8.432, 8.998, 16.566], [6.847, 4.085, 16.144], [5.019, 9.329, 18.102], [9.012, 4.153, 19.784], [9.357, 1.863, 13.451], [4.776, 0.509, 13.586], [9.436, 5.448, 16.712], [6.579, 3.828, 19.83], [8.257, 2.304, 12.268], [2.397, 5.464, 15.194]]}, "run_times": ["melt and quench of 2 cells with the learned potential PET-MAD, 64 runs (176 atoms): 2,081 to 5,469 s each on 4 vCPUs (AMD EPYC, Intel Xeon).", "r²SCAN relaxation, 127 runs (176 atoms): 154 to 815 s each on 16 vCPUs (AMD EPYC, Intel Xeon).", "HSE06 single point, 4 runs (176 atoms): 682 to 804 s each on 16 vCPUs (AMD EPYC, Intel Xeon)."]}